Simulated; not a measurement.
{"property": "how strain changes a hop's barrier", "host": "silicon", "formula": "Si", "defect": "an interstitial Fe", "symbol": "Fe_i", "method": "Plane-wave PAW DFT, in a supercell of 256 sites with one k-point away from Γ, Gaussian smearing of 0.01 eV and no symmetry, at 0 K and without vibrations, dispersion or spin–orbit coupling. The starts are the lowest form and the highest saddle of the lowest path for long-range travel that a search with elastic bands had found in r²SCAN, without strain and with an older build. r²SCAN relaxed the atoms to 0.005 eV/Å without strain, and to 0.01 at each strain of the series. The saddle, to twice those forces, came from a minimum-mode search that tested its curvature and order once but not its ends, and was mostly followed by relaxations across that mode and our own Newton steps along it. HSE06 and PBEsol each moved the atoms again, without strain. Each method has its own lattice and elastic constants, and its cutoff's middle is 570 eV in r²SCAN, 390 eV in HSE06 and 390 eV in PBEsol. Each relaxed cell was searched for lower electronic states, with an open shell's net spin held. A strained one starts from the unstrained structure and magnetic order, so another form may come lower under strain. Dipoles come from the stress less the perfect supercell's, averaged over the defect's own symmetry.", "known_error": "This kind missed its check against measurements. The main methods missed five measured migration volumes, all small, by 93% of their mean size on average. Only one was in a host with a gap, germanium, where r²SCAN has the right sign but over twice the size. No saddle's anisotropy was checked. A migration volume can depend on the supercell's size, mostly in oxides and Ge. In r²SCAN a larger supercell changed 13 of 77 migration volumes by over 10% and 0.5 Å³, with a median of 19% among those. Ten of them were among the 32 in oxides, and two among the five in Ge.", "definitions": "Strain and stress are positive in tension. The conventional cell's a lies along x and its b in the plane of x and y, and tensors are listed as xx, yy, zz, yz, xz and xy. The elastic dipole is minus the formation energy's slope in the strain, with the atoms' chemical potentials fixed. The relaxation volume is that energy's slope in the pressure, where 1 Å³ is 6.24 meV/GPa. It's the crystal's change of volume at a fixed number of sites. An atom's listed neighbours are only its nearest, and may leave out bonds that are over about a tenth longer. The barrier is the saddle's energy over the lowest form's, which needn't lie beside it, and leaves out the defect's formation. The migration dipole is the saddle's less the mean over the lowest form's orientations, and a positive migration volume means that pressure raises the barrier. Under biaxial strain the crystal is a film on the named plane with a free face, and under uniaxial stress a bar along the named direction with free sides, both by linear elasticity. Slopes are for the printed orientation under each equivalent plane or direction. The series takes at each sign the one that lowers the energy most, as if the defect could turn, and does so for the form and the saddle separately, so it gives the easiest copy of this hop, which needn't be enough for long-range travel. The barrier's slopes hold only while a strain splits the lowest form's orientations by less than kT.", "notes": ["This charge needn't be the stable one at a given Fermi level."], "host_crystal": {"space_group": "Fd-3m", "a_b_c_Å": {"r²SCAN": [5.444, 5.444, 5.444], "HSE06": [5.439, 5.439, 5.439], "PBEsol": [5.432, 5.432, 5.432]}, "volume_per_atom_Å3": {"r²SCAN": 20.17, "HSE06": 20.11, "PBEsol": 20.04}, "bulk_modulus_GPa": {"r²SCAN": 97, "HSE06": 98, "PBEsol": 94}, "elastic_constants_in_r²SCAN_GPa": {"C11": 168, "C12": 61, "C44": 81}, "band_gap_eV": {"r²SCAN": 0.77, "HSE06": 1.14, "PBEsol": 0.47}, "gap_under_pressure_meV_per_GPa": {"r²SCAN": -17.7, "HSE06": -17.8, "PBEsol": -18.8}}, "lowest_form": {"charge": 0, "net_spin_μB": 2, "structure_in_r²SCAN": {"point_group_within_0.04_Å": "-43m", "in_words": "One Fe lies between the sites, with 4 Si at 2.39 Å and 6 Si at 2.73 Å. The largest moments, in μB, are 1.93 on Fe.", "nearest_atoms_Å": ["Fe 0.00 0.00 0.00", "Si -1.38 -1.38 1.38", "Si 1.38 1.38 1.38", "Si 1.38 -1.38 -1.38", "Si -1.38 1.38 -1.38", "Si 0.00 0.00 -2.73", "Si 0.00 -2.73 0.00", "Si 2.73 0.00 0.00", "Si -2.73 0.00 0.00", "Si 0.00 2.73 0.00", "Si 0.00 0.00 2.73"]}, "Bader_charges_and_volumes_in_r²SCAN": "Fe +0.23 e and 12.6 Å³", "elastic_dipole_eV": {"r²SCAN": [0.1, 0.1, 0.1, 0.0, 0.0, 0.0], "HSE06": [0.7, 0.7, 0.7, 0.0, 0.0, 0.0], "PBEsol": [-1.0, -1.0, -1.0, 0.0, 0.0, 0.0]}, "relaxation_volume_Å3": {"r²SCAN": 0.2, "HSE06": 1.2, "PBEsol": -1.7}}, "saddle": {"charge": 0, "net_spin_μB": 2, "structure_in_r²SCAN": {"point_group_within_0.04_Å": "m", "in_words": "One Fe lies between the sites, with 6 Si at 2.31 to 2.41 Å. The largest moments, in μB, are 1.86 on Fe.", "nearest_atoms_Å": ["Fe 0.00 0.00 0.00", "Si 0.92 -0.92 1.92", "Si -0.43 0.43 -2.24", "Si -1.95 -0.94 -0.88", "Si 0.94 1.95 -0.88", "Si 2.31 0.51 0.47", "Si -0.51 -2.31 0.47"]}, "Bader_charges_and_volumes_in_r²SCAN": "Fe +0.07 e and 13.4 Å³", "elastic_dipole_eV": {"r²SCAN": [3.9, 3.9, 4.0, 1.0, -1.0, 0.2], "HSE06": [4.3, 4.3, 4.2, 0.6, -0.6, 0.7], "PBEsol": [2.2, 2.2, 3.2, 1.3, -1.3, -0.6]}, "relaxation_volume_Å3": {"r²SCAN": 6.5, "HSE06": 7.0, "PBEsol": 4.4}}, "hop": {"largest_moves_between_its_ends": "Fe by (0.7, -0.7, -0.7) Å", "barrier_eV": {"r²SCAN": 0.73, "HSE06": 0.72, "PBEsol": 0.78}, "migration_dipole_eV": {"r²SCAN": [3.8, 3.8, 3.9, 1.0, -1.0, 0.2], "HSE06": [3.6, 3.6, 3.5, 0.6, -0.6, 0.7], "PBEsol": [3.2, 3.2, 4.2, 1.3, -1.3, -0.6]}, "migration_volume_Å3": {"r²SCAN": 6.3, "HSE06": 5.9, "PBEsol": 6.1}, "slopes_of_the_barrier": {"meV_per_%_of_biaxial_strain": {"(0 0 1)": {"r²SCAN": -47, "HSE06": -46, "PBEsol": -31}, "(0 1 0), (1 0 0)": {"r²SCAN": -49, "HSE06": -45, "PBEsol": -48}}, "meV_per_%_of_strain_under_uniaxial_stress": {"[1 1 0]": {"r²SCAN": -24, "HSE06": -28, "PBEsol": -8}, "[1 -1 0]": {"r²SCAN": -20, "HSE06": -15, "PBEsol": -21}, "[1 0 -1], [0 1 1]": {"r²SCAN": -34, "HSE06": -27, "PBEsol": -36}, "[1 0 1], [0 1 -1]": {"r²SCAN": -12, "HSE06": -15, "PBEsol": -9}}}, "classical_rates_with_an_assumed_prefactor_of_1e13_per_s": {"at_400_°C": {"log10_of_hops_per_s": {"r²SCAN": 7.5, "HSE06": 7.6, "PBEsol": 7.1}, "factor_at_1_GPa_of_pressure": {"r²SCAN": 0.51, "HSE06": 0.53, "PBEsol": 0.52}, "range_of_the_methods_in_decades": 0.5}, "at_1000_°C": {"log10_of_hops_per_s": {"r²SCAN": 10.1, "HSE06": 10.2, "PBEsol": 9.9}, "factor_at_1_GPa_of_pressure": {"r²SCAN": 0.7, "HSE06": 0.72, "PBEsol": 0.71}, "range_of_the_methods_in_decades": 0.3}}}, "agreement_of_the_methods": "Each of the defect's volumes and slopes has 3 methods. Of the 9 that aren't close to zero, they differ on the sign of 1 (the volume of the lowest form), and their range is a median 33% of the largest size.", "series_in_r²SCAN": {"hydrostatic_pressure": {"volume_change_%": [-1.5, 0.0, 1.5], "pressure_GPa": [1.5, 0.0, -1.4], "lowest_form": {"change_in_formation_energy_meV": [3, 0, -2], "mean_distance_from_Fe_to_its_4_nearest_Si_Å": [2.382, 2.39, 2.397]}, "saddle": {"change_in_formation_energy_meV": [60, 0, -58], "mean_distance_from_Fe_to_its_6_nearest_Si_Å": [2.344, 2.353, 2.362]}, "barrier_eV": [0.786, 0.729, 0.673]}, "biaxial_strain_on_(0 0 1)_unless_another_is_named": {"strain_%": [-2.0, -1.0, 0.0, 1.0, 2.0], "stress_GPa": [-3.91, -1.9, 0.0, 1.78, 3.46], "volume_change_per_unit_strain": 1.27, "lowest_form": {"change_in_formation_energy_meV": [0, 1, 0, -3, -7], "mean_distance_from_Fe_to_its_4_nearest_Si_Å": [2.377, 2.384, 2.39, 2.396, 2.403]}, "saddle": {"plane": ["(0 0 1)", "(0 0 1)", null, "(0 1 0)", "(0 1 0)"], "change_in_formation_energy_meV": [88, 46, 0, -52, -109], "mean_distance_from_Fe_to_its_6_nearest_Si_Å": [2.339, 2.346, 2.353, 2.361, 2.37]}, "barrier_eV": [0.816, 0.774, 0.729, 0.679, 0.627]}, "uniaxial_stress_along_[1 1 0]_unless_another_is_named": {"strain_%": [-1.0, 0.0, 1.0], "stress_GPa": [-1.76, 0.0, 1.69], "volume_change_per_unit_strain": 0.59, "lowest_form": {"change_in_formation_energy_meV": [0, 0, -2], "mean_distance_from_Fe_to_its_4_nearest_Si_Å": [2.387, 2.39, 2.393]}, "saddle": {"direction": ["[1 0 1]", null, "[1 0 -1]"], "change_in_formation_energy_meV": [12, 0, -37], "mean_distance_from_Fe_to_its_6_nearest_Si_Å": [2.347, 2.353, 2.354]}, "barrier_eV": [0.741, 0.729, 0.693]}}, "run_times": ["r²SCAN relaxation and search for lower states of the perfect supercell, in the DFT code (256 atoms): 229 s on 16 vCPUs (AMD EPYC).", "r²SCAN relaxation and search for lower states, in the DFT code (257 atoms): 308 s on 16 vCPUs (AMD EPYC).", "r²SCAN relaxations and searches for lower states under strain of the perfect supercell, in the DFT code, 6 runs (256 atoms): 250 to 488 s each on 16 vCPUs (AMD EPYC).", "r²SCAN relaxations and searches for lower states under strain, in the DFT code (257 atoms): 2,122 s on 16 vCPUs (AMD EPYC).", "r²SCAN saddle search and search for lower states, in the DFT code (257 atoms): 8,937 s on 16 vCPUs (AMD EPYC).", "r²SCAN saddle searches and searches for lower states under strain, in the DFT code (257 atoms): 11,894 s on 16 vCPUs (AMD EPYC).", "HSE06 relaxation and search for lower states of the perfect supercell, in the DFT code (256 atoms): 30 s on one H200.", "HSE06 relaxation and search for lower states, in the DFT code (257 atoms): 41 s on one H200.", "HSE06 saddle search and search for lower states, in the DFT code (257 atoms): 751 s on one H200.", "PBEsol relaxation and search for lower states of the perfect supercell, in the DFT code (256 atoms): 60 s on 16 vCPUs (AMD EPYC).", "PBEsol relaxation and search for lower states, in the DFT code (257 atoms): 284 s on 16 vCPUs (AMD EPYC).", "PBEsol saddle search and search for lower states, in the DFT code (257 atoms): 436 s on 16 vCPUs (AMD EPYC)."]}